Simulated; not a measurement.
{"formula": "SbAs2Se6", "space_group": "C2/c", "property": "plasma frequency and Fermi velocity", "method": {"name": "r²SCAN+rVV10", "program": "The DFT code and BoltzTraP2 26.3.1", "known_error": "In our tests on 28 metals, its plasma frequencies missed the measured ones by 13% in the median and were mostly too high, most of all in the magnets Fe and FeSn, at 1.7 and 2.6 times the measured."}, "notes": ["BoltzTraP2 interpolated the bands from 355 irreducible k-points. The sums over the Fermi surface are at 300 K, without spin–orbit coupling. The plasma frequency is Drude's, unscreened. All electrons are taken to have one mean free path λ, which isn't calculated. Correlations that make electrons heavier are left out."], "values": {"plasma_frequency_eV": 2.33, "rms_fermi_velocity_1e5_m_per_s": 4.29, "resistivity_times_mean_free_path_1e-16_ohm_m2": 41.3, "lowest_plasma_frequency_eV": 1.37, "highest_plasma_frequency_eV": 3.31, "resistivity_times_mean_free_path_along_best_axis_1e-16_ohm_m2": 22.5, "resistivity_times_mean_free_path_along_worst_axis_1e-16_ohm_m2": 91.1}, "structure": {"cell": {"a": 13.82, "b": 10.721, "c": 7.001, "beta": 118.49}, "sites": [["Sb", "4e", 0, 0.0921, 0.25], ["As", "8f", 0.2069, 0.4232, 0.3963], ["Se", "8f", 0.0698, 0.4274, 0.6009], ["Se", "8f", 0.1339, 0.1008, 0.7018], ["Se", "8f", 0.1504, 0.2315, 0.1964]], "relaxed_in": "r²SCAN+rVV10", "starting_structure": "a calculated one from the Alexandria database"}, "ground_state": {"method": "r²SCAN+rVV10", "program": "dft", "energy_above_hull_meV_per_atom": 111, "magnetic_order": "none"}, "notes_on_the_results": {"notes": ["The plasma frequency is 3.31 eV at 6° from a, 1.86 along b and 1.37 at 6° from the normal to the ab plane, with a root mean square of 2.33. On their own k-mesh, these sums have 0.29 states per eV and atom at the Fermi level.", "The resistivity times λ is 22.5 × 10⁻¹⁶ Ω m² at 6° from a, 58.1 along b and 91.1 at 6° from the normal to the ab plane, with a harmonic mean of 41.3."]}, "run_times": {"this_property": ["r²SCAN+rVV10 single point with band energies, 5 runs (18 atoms, 96 k-points): from 25 s (bands at 56 k-points) to 67 s (bands at 355 k-points) on 16 vCPUs (AMD EPYC), summing to 4.1 min.", "BoltzTraP2, band interpolation and Boltzmann transport, 3 runs (18 atoms, 4 bands): from 2 s (56 irreducible k-points) to 3 s (355 irreducible k-points) on 4 vCPUs (AMD EPYC), summing to 7 s.", "Together these used 66 vCPU-minutes."]}}